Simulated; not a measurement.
{"formula": "CoIn6Sn2", "space_group": "P-62m", "property": "magnetic ground state among collinear orders", "method": {"name": "r²SCAN", "program": "dft", "known_error": "On metals of V to Ni other than oxides and halides in our tests, it told rightly whether a magnet has a net moment or is an antiferromagnet in 82 of 96, made strong magnets' net moments 14% too large on average, and gave moments to 13 of 22 that have no magnetic order. Its competing phases and elements may have used any of our builds. Put on one zero, their energies agreed within 0.13 meV per atom in nine of ten, but about one magnetic run in fifty ended in another state."}, "notes": ["The moments are spins alone, and a site's is that within a sphere whose radius is about 0.4 of its atom's shortest bond.", "The values with spin–orbit coupling rest on a further run, with no atom moved and the spins started along c. All the others leave it out.", "r²SCAN puts the magnetic metals Cr, Fe and Co too low in energy beside many of their compounds, so one that has been made can seem unstable, most of all where that element is among its competing phases. r²SCAN puts grey tin, the reference for Sn, about 0.1 eV per atom too far below white tin, the metal (against the real difference in Mehl et al., arXiv:2010.07168). So a metal's formation energy can be about 0.1 eV too high for each Sn atom, as our fit to measured intermetallics also finds, with a wide scatter. That changes its energy above the hull only where elemental Sn is a competing phase.", "Plain r²SCAN's moments in the antiferromagnetic metals that we tested were about right where the measured ones are large, but 1 to 2 μB too high where those are about 2 μB or less. Plain r²SCAN also gives moments, small or large, to many metals that have no magnetic order."], "caution": "Some of these results are doubtful; see the notes after them.", "structure": {"cell": {"a": 7.717, "c": 4.166}, "sites": [["Co", "1a", 0, 0, 0], ["In", "3f", 0.3531, 0, 0], ["In", "3g", 0.7669, 0, 0.5], ["Sn", "2d", "1/3", "2/3", 0.5]], "relaxed_in": "r²SCAN", "starting_structure": "a calculated one from the Alexandria database"}, "values": {"magnetic_order": "antiferromagnetic", "kind_of_order_is_decided_in_this_method": true, "net_moment_μB_per_formula_unit": 0.0, "site_moments_μB": {"Co": [0.67, -0.67]}, "with_spin_orbit": {"sizes_of_spin_moments_μB": {"Co": 0.62}}, "without_it_on_the_same_k_points": {"sizes_of_spin_moments_μB": {"Co": 0.64}}, "list_of_orders": [{"order": "the ground state's order (spins opposed in all of the Co–Co pairs at 4.18 Å)", "energy_meV_per_magnetic_atom": -1.6}, {"order": "no moments", "energy_meV_per_magnetic_atom": 0}]}, "ground_state": {"method": "r²SCAN", "program": "dft", "energy_above_hull_meV_per_atom": 79}, "notes_on_the_results": {"notes": ["By their coarse meshes of k-points, the list's energies can be several meV off.", "Spins are opposed in all of the Co–Co pairs at 4.17 Å. The spins form alternating (001) layers, 4.2 Å apart. Only some starts reach its moments, and DFT often gives such a metal moments that the real one lacks, so this one's may not be real.", "This is the lowest state found from six collinear starts. The list's distances and energies, per Co, are from rougher runs with fewer k-points, on the structure relaxed from parallel spins. With the two compared states relaxed and with the full k-points, this state lies 4.3 meV per Co below the state without moments."]}}